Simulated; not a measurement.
{"formula": "Sr4BiSe2I", "space_group": "P2/m", "property": "refractive index and optical absorption", "method": {"name": "r²SCAN+rVV10 by independent particles, moved to HSE06's gap, without excitons, local fields, phonons or spin–orbit coupling", "program": "dft", "known_error": "In our test on PbTe, whose gap spin–orbit coupling nearly closes, this method falsely made it a solar cell of 28% efficiency."}, "notes": ["If p, d or f levels of Bi and I form a band edge, spin–orbit coupling mixes them, which can brighten a weak or forbidden transition, though not one that parity forbids, and can shrink the spread between polarisations.", "The onsets share the error of HSE06's gap. In our tests on 56 compounds of Tl, Pb or Bi, HSE06 without spin–orbit coupling missed the measured gap by 0.5 eV on average, and was usually too wide.", "The remaining notes are on the crystal's structure and ground state.", "The ground state's two gaps alone don't show whether spin–orbit coupling has inverted the bands.", "Without spin–orbit coupling, the gap in r²SCAN+rVV10 of a compound of Pb, Bi or Po can be far wider than the real one, as it is in PbTe and Bi₂Te₃.", "With spin–orbit coupling a gap in r²SCAN+rVV10 is usually too narrow, unless the bands are inverted, so it needn't be nearer the real one than the gap without."], "caution": "Some of these results are doubtful; see the notes after them.", "values": {"refractive_index_at_long_wavelengths": 2.54, "electronic_permittivity": 6.44, "refractive_index_at_589_nm": 2.83, "refractive_index_at_589_nm_by_polarisation": {"along b": 2.73, "at 44° from a": 2.73, "at 25° from c": 3.02}, "birefringence_at_long_wavelengths": 0.122, "birefringence_at_589_nm": 0.292, "abbe_number": null, "onset_of_direct_absorption_at_1_per_μm_eV": 0.72, "onset_above_band_gap_eV": 0.08, "onset_of_direct_absorption_at_10_per_μm_eV": 2.26, "direct_absorption_at_589_nm_per_μm": 7.3, "efficiency_of_an_ideal_solar_cell_0.5_μm_thick_by_direct_absorption_percent": 16.5}, "structure": {"cell": {"a": 7.911, "b": 4.617, "c": 7.998, "beta": 108.87}, "sites": [["Sr", "2m", 0.2277, 0, 0.7235], ["Sr", "2n", 0.2435, 0.5, 0.2642], ["Bi", "1a", 0, 0, 0], ["Se", "1f", 0, 0.5, 0.5], ["Se", "1g", 0.5, 0, 0.5], ["I", "1e", 0.5, 0.5, 0]], "relaxed_in": "r²SCAN+rVV10", "starting_structure": "a calculated one from the Alexandria database"}, "ground_state": {"method": "r²SCAN+rVV10", "program": "dft", "energy_above_hull_meV_per_atom": 50, "magnetic_order": "none"}, "notes_on_the_results": {"notes": ["Spin–orbit coupling takes much of HSE06's gap, so this spectrum, which lacks it, may be far from the real one.", "Every transition is moved up by 0.31 eV, which makes the least direct gap 0.64 eV, as in HSE06. That is also its band gap.", "The transition across r²SCAN+rVV10's least direct gap, at Γ, is weak: its Kane energy 2|p|²/m is 0.30 eV, as a mean over polarisations. The first transition at that point whose mean Kane energy is 1 eV or more lies 1.38 eV higher.", "Some polarisation reaches 1 per μm at 0.65 eV, and at 1.74 eV all of them do, a spread of 1.09 eV. The first polarisation lies along b and the last at 14° from c, 90° apart. In between, the strongest absorption falls back to 1.9 per μm, at 1.33 eV.", "Up to 8 eV, the mean ε₂, smoothed by 0.1 eV, has peaks of 0.65 at 0.8 eV and 6.7 at 5.7 eV.", "Light of 589 nm lies above the direct gap, so the index there is the real part of a complex one, which we haven't tested and which can change fast with the wavelength. The mean index doesn't rise from 656 nm to 486, where it is 2.77 and 2.71, so it has no Abbe number.", "Sunlight (AM1.5G) offers 61.1 mA/cm² above the band gap of 0.64 eV, of which a film 500 nm thick on a mirror, with no reflection at its front, absorbs 48.9. With only the radiative loss of a perfect absorber with that gap, a film's efficiency would be 16.5%.", "Spin–orbit coupling, which is left out, narrows the least direct gap by 0.28 eV, and may move the onsets by as much. The absorption at 589 nm could then be much stronger. A solar cell's efficiency could be far from this one.", "Spin–orbit coupling may invert these bands, which would make this spectrum's edge false."]}, "run_times": {"this_property": ["HSE06 single point with band energies (8 atoms, 54 k-points, bands at 3 k-points): 24 s on 16 vCPUs (Intel Xeon).", "r²SCAN+rVV10 single point with independent-particle optics (8 atoms, 120 k-points, 60-point k-mesh for the optics, 120 bands, k·p interpolation between the k-points): 1.7 min on 4 vCPUs (Intel Xeon).", "r²SCAN+rVV10 single point with independent-particle optics (8 atoms, 120 k-points, 1 k-point for the optics, 32 empty bands): 56 s on 4 vCPUs (Intel Xeon).", "Together these used 17 vCPU-minutes."]}}